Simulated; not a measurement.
{"formula": "Ca3La2Ru2", "space_group": "C2/m", "property": "relaxed structure and formation energy", "method": {"name": "r²SCAN", "program": "dft", "known_error": "On alloys and other crystals with few anions or none in our tests, it missed measured formation enthalpies by 0.05 eV per atom and volumes by 1.5% on average. Its competing phases and elements may have used any of our builds. Put on one zero, their energies agreed within 0.13 meV per atom in nine of ten, but about one magnetic run in fifty ended in another state."}, "notes": ["A learned potential took the relaxation's first steps, and DFT finished it. No distortion of lower symmetry was looked for, except any that an order of spins or orbitals brings, so the crystal may be unstable against one.", "The hull is built from a list of measured and predicted phases of these elements, in the same method. Most of those were relaxed by a learned potential and then loosely by DFT, which in a few left the potential's cell as it was.", "In our tests the cohesive energies of 22 transition metals missed by 0.4 eV per atom on average, and a compound carries its elements' errors in proportion.", "The states at the Fermi level are averaged over about 0.1 eV.", "A label such as Ca1 counts that element's sites, in the structure's order.", "The formation energy is relative to fcc Ca, double hcp La and hcp Ru.", "Our list of phases has no other structure of this formula, so none was compared."], "structure": {"cell": {"a": 12.916, "b": 3.913, "c": 8.987, "beta": 111.94}, "sites": [["Ca", "2a", 0, 0, 0], ["Ca", "4i", 0.1253, 0, 0.4185], ["La", "4i", 0.3168, 0, 0.1918], ["Ru", "4i", 0.3044, 0, 0.794]], "relaxed_in": "r²SCAN", "before_relaxation": {"source": "a calculated one from the Alexandria database", "space_group": "C2/m", "cell": {"a": 12.76, "b": 3.956, "c": 8.898, "beta": 111.74}, "sites": [["Ca", "2a", 0, 0, 0], ["Ca", "4i", 0.1268, 0, 0.4216], ["La", "4i", 0.3228, 0, 0.1893], ["Ru", "4i", 0.3075, 0, 0.7957]]}}, "values": {"formation_energy_eV_per_atom": -0.122, "energy_above_hull_meV_per_atom": 49, "cohesive_energy_eV_per_atom": 3.94, "band_gap_eV": 0.0, "states_at_fermi_level_per_eV_per_atom": 0.65, "unenhanced_sommerfeld_coefficient_mJ_per_K2_per_mol_of_atoms": 1.53, "density_g_per_cm3": 4.73, "volume_Å3_per_atom": 30.09, "magnetic_order": "none", "dimensions_of_bonding": 3, "is_polar": false, "nearest_neighbours_Å": {"La–Ru": 2.54, "Ca–Ru": 3.1}, "neighbours": {"Ca1": "4 Ru at 3.18 Å, 4 Ca (2 at 3.49 and 2 at 3.91 Å) and 6 La (2 at 3.80 and 4 at 3.93 Å)", "Ca2": "3 Ru (2 at 3.10 and 1 at 3.30 Å), 6 Ca at 3.49 to 4.02 Å and 3 La (1 at 3.75 and 2 at 3.83 Å)", "La": "3 Ru (2 at 2.54 and 1 at 3.52 Å, the nearest two 101° apart), 6 Ca at 3.75 to 3.93 Å and 4 La (2 at 3.77 and 2 at 3.91 Å)", "Ru": "3 La (2 at 2.54 and 1 at 3.52 Å, the nearest two 101° apart) and 5 Ca (2 at 3.10, 2 at 3.18 and 1 at 3.30 Å)"}, "shortest_distances_of_other_pairs_Å": {"Ru–Ru": 3.91}, "lowest_mixture_of_other_formulas": [{"formula": "Ca2LaRu", "space_group": "Pnma", "share_of_atoms": 0.857, "formation_energy_eV_per_atom": -0.159, "structure_is_from": "Alexandria"}, {"formula": "LaRu", "space_group": "P6_3/mmc", "share_of_atoms": 0.143, "formation_energy_eV_per_atom": -0.244, "structure_is_from": "OQMD"}], "energy_above_that_mixture_meV_per_atom": 49}, "notes_on_the_results": {"notes": ["No lower state came from starting with parallel spins."]}, "run_times": {"relaxation_and_ground_state": ["The learned potential PET-MAD, first guess at the structure, which DFT may not use (7 atoms): 15 s on 4 vCPUs (Intel Xeon).", "r²SCAN single point, 4 runs (7 atoms): from 12 s (180 k-points, light settings) to 29 s (60 k-points, spin-polarised) on 4 vCPUs (AMD EPYC), summing to 94 s.", "r²SCAN single point (7 atoms, 441 k-points): 9 s on 16 vCPUs (AMD EPYC).", "r²SCAN relaxation (7 atoms, 180 k-points, 6 steps): 16 s on 16 vCPUs (AMD EPYC).", "r²SCAN single point with band energies (7 atoms, 225 k-points, bands at 264 k-points): 18 s on 16 vCPUs (AMD EPYC).", "Together these used 19 vCPU-minutes."]}}